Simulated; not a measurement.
{"step": "Al(CH3)2ClF* → Al(CH3)2Cl* + F*", "face": "RuAl(110)", "about": "Part of a network of reactions for the thermal atomic layer deposition of RuAl on itself. The slab was cut from the crystal at rev-vdW-DF2's lattice (a = 2.993 Å), and is 6.3 Å thick, with its lowest 50% of atoms held and Al and Ru outermost. In rev-vdW-DF2 its surface energy is 42% above that of the lowest face that was tried, (100), at chemical potentials midway between those of the film's equilibria with its two neighbouring solids. In rev-vdW-DF2's tests of this slab with Cl, CO and an adatom, a finer k-mesh than the energies' moved an energy of adsorption by up to 0.007 eV (0.4%), a wider cell (where the site was the same) by 0.01 eV (0.6%), and more held layers by 0.05 eV (2.7%), where the percentages are of those energies' mean size. The clean slab has no moment in rev-vdW-DF2, but r²SCAN+rVV10 has a magnetic state that is 1 meV an atom lower, which isn't used.", "method": "Plane-wave PAW DFT in our DFT code. rev-vdW-DF2 made the structures and vibrations, from starts that learned potentials proposed, and r²SCAN+rVV10, optB88-vdW and RPBE are single points on those structures. optB88-vdW is close kin to rev-vdW-DF2, so their agreement shows little, and RPBE has no dispersion, so it binds large fragments too weakly. A star marks what is adsorbed. Each fragment is alone in its cell on a clean face, where a film that grows is crowded and rough. Energies are electronic, with no zero-point energy unless they say so. The slab is Al32Ru32, with its lowest 32 atoms held, in a cell of 1.01 nm² by 25 Å, with a dipole correction. Its k-mesh is 2×2 shifted for structures and 3×3 for energies, which are extrapolated from a Gaussian smearing of 0.2 eV. Each energy had a search for lower electronic states. rev-vdW-DF2's also tested for a magnet, and the other methods have spin only where it found one. Wavenumbers are with the slab held still, so by the reduced mass the stretch of a bond to one of its atoms is too low, by up to about half where that atom is much the lighter. Reactants and products are each at their lowest found, and apart, from runs that aren't among those timed here. For a metal complex that any cycle doses, a whole silane, H2, O2, O3 and N2O, that is only among the forms in which it lands from the gas. Atoms count as bonded within 1.22 times the sum of their covalent radii plus 0.1 Å, and hollows of different stacking aren't told apart.", "search": "The learned potential PET-MAD began 36 scans and 80 guesses with the bonds half made, and refined the lowest, which it also tried at 24 other places. Another learned potential climbed from 32 copies of the lowest tops. DFT tried 2 of the lowest paths, and a lower one may exist. Moves between sites and conformers are taken to be faster than the step. One calculator jumped between all these structures, which is the likely cause of any warning on its trajectory's energy.", "known_errors": ["Against 15 barriers of small molecules on Ru, Rh, Ir and NiAl, derived from measurements (three are those of functionals that match molecular beams, one of them RPBE), the mean absolute error was 0.41 eV (46% of the mean size) in rev-vdW-DF2, 0.50 (55%) in r²SCAN+rVV10, 0.35 (39%) in optB88-vdW and 0.16 (18%) in RPBE. On average rev-vdW-DF2 put the 7 from the gas 0.56 eV (77%) too low, the 5 splittings on the surface 0.29 eV (31%) too low and the 3 recombinations 0.28 eV (22%) too high. In rev-vdW-DF2, 29 differences between them of over 0.2 eV (0.87 on average) were 58% off, and 86% had the right sign. So rev-vdW-DF2 missed our pass mark (0.2 eV and 25%, with differences under 50% off and 85% right in sign). RPBE met it. Trends between faces are barely tested. No measured case had a halogen, a precursor or a large ligand, or was on Mo or a silicide.", "In all 26 whole reactions that were checked against tabulated enthalpies (of metal halides, carbonyls and RuO₄), all four methods put the way from the gaseous precursor to the film too far uphill, by a mean 1.6 to 1.9 eV a molecule (47% to 57% of the mean size). Their spread doesn't show this error, and how it's shared among the steps is unknown.", "A random 162 steps were searched again on PET-MAD alone, about three times as hard and from another seed. In rev-vdW-DF2 its top was over 0.1 eV lower (about 14% of a typical barrier) in 24, and that much higher in 11. Only 10 of the lower ones were converged saddles that lead to the products, and those were at most 0.5 eV lower.", "As a test of the program alone, VASP made r²SCAN+rVV10 single points on the same structures for 1099 steps of smaller fragments without spin. Its barriers differed from our DFT code's by a mean 0.004 eV (0.6% of their mean size), and by at most 0.03."], "outcome": "On the lowest proposed path DFT couldn't converge this step's saddle, so the barrier is only an estimate, which may be too high or too low. The top is no stationary point: DFT relaxed it with its reacting coordinates held where PET-MAD's path was highest, and with springs on any other bond within the adsorbate that was about to part. Its distances from the slab were held too, as a first relaxation slid away from that point or was otherwise unsound. ", "reaction_energy_eV": {"rev-vdW-DF2": 0.22, "r²SCAN+rVV10": 0.26, "optB88-vdW": 0.13, "RPBE": 0.07, "range": "0.19 eV, 112% of their mean size (0.13 eV without RPBE)", "signs": "agree"}, "in_rev-vdW-DF2": {"apart": {"Al(CH3)2ClF*": "Al to 2 Al and 1 Ru; C to 2 Ru; H to 1 Ru; Cl to 1 Al and 2 Ru; F to 1 Al", "Al(CH3)2Cl*": "Al to 1 Al and 2 Ru; C to 1 Ru; Cl to 1 Ru", "F*": "F to 2 Al"}, "at_the_top": {"bonds_to_the_slab_Å": {"Al1–Ru(s)": [3.08], "Al1–Al(s)": [3.17], "Cl10–Ru(s)": [2.42], "F11–Al(s)": [2.01], "F11–Ru(s)": [2.37]}, "own_bonds_Å": {"Al1–C2": 1.99, "Al1–C6": 1.96, "Al1–Cl10": 2.39, "Al1–F11": 1.86}, "bader_charge_e": -0.76, "bader_charges_e": {"Al1": 2.29, "C2": -0.7, "C6": -0.7, "Cl10": -0.68, "F11": -0.93}, "work_function_eV": {"clean": 4.91, "with_it": 5.06}, "d_band_centre_of_the_bonded_atoms_when_clean_eV": -0.83, "largest_move_of_a_slab_atom_Å": 0.14, "wavenumbers_cm-1": "86i 34 47 58 76 107 132 142 158 189 216 221 241 297 401 528 558 645 663 675 695 1158 1180 1347 1379 1396 1405 2827 2908 2929 2941 2998 3013"}}, "run_times": ["a search for a fragment's poses with the learned potential PET-MAD (75 atoms): 720 s on 16 vCPUs (Intel Xeon).", "a search for a step's saddles with the learned potential PET-MAD (75 atoms): 2,370 s on 16 vCPUs (Intel Xeon).", "rev-vdW-DF2 search for a saddle and its ends in our DFT code, with the learned potential PET-MAD choosing the steps, 2 runs (75 atoms): 367 to 3,316 s each on 16 vCPUs (AMD EPYC).", "rev-vdW-DF2 relaxation of a slab in our DFT code (64 atoms): 22 s on 16 vCPUs (AMD EPYC).", "rev-vdW-DF2 single point on a slab in our DFT code, with a search for lower electronic states, 3 runs (64 to 75 atoms): 15 to 615 s each on 16 vCPUs (AMD EPYC, Intel Xeon).", "r²SCAN+rVV10 single point on a slab in our DFT code, with a search for lower electronic states, 2 runs (64 to 75 atoms): 135 to 202 s each on 16 vCPUs (AMD EPYC, Intel Xeon).", "optB88-vdW single point on a slab in our DFT code, with a search for lower electronic states, 2 runs (64 to 75 atoms): 29 to 53 s each on 16 vCPUs (AMD EPYC, Intel Xeon).", "RPBE single point on a slab in our DFT code, with a search for lower electronic states, 2 runs (64 to 75 atoms): 24 to 44 s each on 16 vCPUs (AMD EPYC).", "searches for saddles and their ends with a learned potential, and not DFT (75 atoms): 21 s on one shared H100.", "rev-vdW-DF2 relaxation of a held top in our DFT code, with the learned potential PET-MAD choosing the steps (75 atoms): 90 s on 16 vCPUs (AMD EPYC).", "rev-vdW-DF2 force constants of an adsorbate by finite differences in our DFT code, 2 runs (75 atoms): 453 to 984 s each on 16 vCPUs (AMD EPYC, Intel Xeon)."]}